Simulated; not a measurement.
{"formula": "RhH", "space_group": "Fm-3m", "property": "magnetic ground state among collinear orders", "method": {"name": "r²SCAN", "program": "dft", "known_error": "On metals with no moment on V to Ni or in an f shell in our tests, it told rightly whether a magnet has a net moment or is an antiferromagnet in 4 of 7, gave moments to 7 of 18 that have no magnetic order, and made weak magnets' moments several times too large. Its competing phases and elements may have used one too. Put on one zero, their energies agreed within 0.13 meV per atom in nine of ten, but about one magnetic run in fifty ended in another state."}, "notes": ["The moments are spins alone, and a site's is that within a sphere whose radius is about 0.4 of its atom's shortest bond.", "r²SCAN can give a metal moments that are too large, or that the real one lacks, and can choose the wrong order."], "caution": "Some of these results are doubtful; see the notes after them.", "structure": {"cell": {"a": 4.02}, "sites": [["Rh", "4a", 0, 0, 0], ["H", "4b", 0.5, 0.5, 0.5]], "relaxed_in": "r²SCAN", "starting_structure": "a calculated one from the Materials Project"}, "values": {"magnetic_order": "ferromagnetic", "kind_of_order_is_decided_in_this_method": true, "net_moment_μB_per_formula_unit": 0.72, "magnetisation_T": 0.52, "site_moments_μB": {"Rh": 0.63}, "spin_polarisation_at_fermi_level_percent": -43, "list_of_orders": [{"order": "parallel spins", "energy_meV_per_magnetic_atom": 0}, {"order": "no moments", "energy_meV_per_magnetic_atom": 33}, {"order": "spins opposed in 1/4 of the Rh–Rh pairs at 2.84 Å (0.2 μB on Rh)", "energy_meV_per_magnetic_atom": 35}]}, "ground_state": {"method": "r²SCAN", "program": "dft", "energy_above_hull_meV_per_atom": 73}, "notes_on_the_results": {"notes": ["By their coarse meshes of k-points, the list's energies can be several meV off.", "The polarisation is averaged over about 0.1 eV, and is negative since it favours the minority spin.", "This is the lowest state found from seven collinear starts. The list's distances and energies, per Rh, are from rougher runs with fewer k-points, on the structure relaxed from parallel spins. With the two compared states relaxed and with the full k-points, the best other state lies 35 meV per Rh higher.", "The ground state leaves out spin–orbit coupling, which is strong on Rh, and can change or remove the moments, and with them the order and any gap."]}}